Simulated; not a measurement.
{"title": "A matched pair for the selective deposition of HfO₂: Hf(NMe₂)₄, with no inhibitor, on oxidised Mo and on HfO₂", "precursor": "Hf(NMe₂)₄ [tetrakis(dimethylamido)hafnium]", "series": ["Selective deposition: Hf(NMe₂)₄ [tetrakis(dimethylamido)hafnium], with no inhibitor, on two surfaces. The first is each member in turn, and the second is amorphous HfO₂ with 6.7 OH per nm²"], "method": "Plane-wave PAW DFT, on periodic slabs. Learned potentials quenched any glass and proposed the poses and paths, and r²SCAN+rVV10 refined the lowest, so it gives the structures, bond lengths and charges. The other functionals' energies are single points on those structures, with hybrids only where the slab has a gap. A lower pose or path may exist, and only a few sorts of first reaction were searched.", "known_errors": "Such calculations failed our test of whether they predict a measured selectivity. A kinetic rule, which we fixed beforehand, turned their energies into a call of growth on one surface, on the other, or with no selectivity. It was right for 22 of 50 published cases (44%), where always saying “no selectivity” is right for 25. Of the 25 selective cases it got 6 and had 3 backwards, and it called 9 of the other 25 selective. Where all the functionals agreed it was right for 19 of 38. On 24 further cases it got 11, as does that same guess. This tests the slabs, the energies and that rule together, and says nothing of any one energy's accuracy. The simpler comparisons of rates that are given here weren't tested themselves, and neither they nor the methods' agreement should be read as a forecast of whether or where a film grows. Each surface is one small, ideal patch, which is taken to stay as it is. A rate is that of the most reactive site that was found, however scarce, so a face with few such sites can seem as reactive as one with many. Steps, grain boundaries, dirt, later reactions, the precursor's decomposition in the gas and the growth of nuclei are left out, so a ratio of first steps' rates isn't a film's selectivity. This method's transition states missed our check against measurements: r²SCAN+rVV10 put 18 of 19, mostly of small molecules on silicon and metals, lower against the gas than experiments do, and was off by 0.38 eV on average (76% of their mean size, or 3.7 decades in a rate at 250 °C), and rev-vdW-DF2 by 0.30 eV (59%). A second check judged r²SCAN+rVV10's mean errors by pass marks that we fixed beforehand. Its measurements are mostly of small molecules, and its desorptions mostly of weakly bound ones, near 200 K. The 55 free-energy barriers to desorption from metals were 22% off, mostly too high, which passes, but is no better than guessing one value for all (rev-vdW-DF2 was 30% off, mostly too low, and misses). Without Au and Ag r²SCAN+rVV10's error is 32%, which would miss. The 31 on bare oxides and graphite were 18% off, which passes (rev-vdW-DF2 was 29% off, and misses). The 20 prefactors of desorption were 1.5 decades off, mostly too high, which only just passes, but is no better than guessing one value for all. The 16 free-energy barriers to a first reaction on metals were 26% off, mostly too low, which misses (rev-vdW-DF2 was 26% off, mostly too low, and misses). The 14 free-energy barriers to a layer's decomposition on metals were 51% off, mostly too high, which misses, and is no better than guessing one value for all (rev-vdW-DF2 was 50% off, and misses). The worst was four times too high, in a perfect layer that left its fragments no free site, and 3 more layers gave no value. The 10 chances that a precursor reacts at a collision were 4.2 decades off, too high in 8, which misses, and is no better than guessing one value for all (rev-vdW-DF2 was 4.0 decades off, too high in 8, and misses). About half of those references are our estimates from the dose that saturates a face, whereas the calculation is for its best site. The 12 chances that H₂ or CH₄ reacts at a collision with a metal were 1.6 decades off, too high in 12, which passes (rev-vdW-DF2 was 1.0 decades off, too high in 10, and passes). The 43 full layers' densities were 27% off, which misses. On metals the outcome was right for 42 of 43 molecules that react on heating, and 18 of 27 that leave whole, which misses. Another 5 of its slowest cases hadn't ended. No rate was checked for a precursor of Mo, Ru or Hf, on a native oxide, or for any precursor on a layer.", "definitions": "Energies are electronic ones, in eV, with no zero-point term. A binding energy, a top and a reaction energy count from the surface and the molecule apart, and are negative where they lie lower. A reaction's top is its highest saddle, or what stands in for one, and its products may lie higher still. Its barrier is that top above the whole molecule's bound state, as it's given. No barrier was searched between that state and the gas or a path's start, so the desorption barrier is taken as the binding's size. A reaction's values are those of the site where its path was followed, and its product may lie lower at another. A table of the fastest reaction's rates takes each method's own fastest at each temperature. A star marks what is bound to the surface, and ·H a molecule or ligand that has taken up a hydrogen.", "rates": {"about": "Rates are by transition-state theory, from each named method's energies on r²SCAN+rVV10's structures, with a value for each temperature. The spread is the range of the methods' logarithms. rev-vdW-DF2 and optB88-vdW are close kin, so their agreement shows little. Gases are ideal, with their translation, rigid rotation, symmetry number and spin. Calculated vibrations are r²SCAN+rVV10's harmonic ones, of the whole molecule and of the surface's light atoms that it engages. A small imaginary one counts as real, and any under 50 cm⁻¹ is raised to that. Estimated vibrations come from a rule of ours, which turns a gas's rigid motions into soft vibrations and is fitted to calculated ones, so their prefactors are only typical ones. On 919 calculated states, most of them outside that fit, it misses the free energy's thermal part by 12% on average (about 13-fold in a rate at 280 °C), and by far more with bulky ligands, so it's shifted to match a like calculated state where there is one. Every site is taken to cover 0.2 nm², to match the calculated one, to ignore its neighbours and to trap each molecule that strikes it while it's empty. Desorption follows from that by detailed balance. “At once” marks a constant over kT/h, about 10¹³ s⁻¹, where this theory fails and no spread is given. A reaction's rate is how fast an unreacted site is converted for good, if that were its only reaction. A product can fall back until its by-product leaves, or until a further step uses it up, which is assumed to take a second. Only the time that a site spends unreacted is counted, so a rate can exceed that step's. A reaction with no barrier, whose product lies below the bound molecule, is taken straight from the gas, with no wait as that molecule, so its rate is an upper limit. The rate includes the wait for a molecule, so it can't exceed the collisions, and methods that all reach that limit may still differ on the barrier. Tunnelling, other conformers and a weakly bound molecule's free gliding are left out, so the spread isn't the whole error. These are single steps on an ideal face, and not rates of growth.", "celsius": [150, 250, 350], "pressures_Pa": {"precursor": 10}}, "surfaces": {"oxidised Mo": {"is": "amorphous MoO₃ with 4.1 OH per nm² (a model of molybdenum's native oxide)", "note": "This is one patch of 1.5 nm² of one glass, whose sites differ from each other and from other patches'. It has a hollow about 5 Å deep. All of its Mo is Mo(VI), where a real native oxide has lower oxides and the metal beneath it, which can take or give electrons.", "slab's_band_edges_from_the_vacuum_eV": {"r²SCAN+rVV10": {"highest_filled": -8.36, "lowest_empty": -6.07}, "HSE06-D3(BJ)": {"highest_filled": -9.15, "lowest_empty": -5.84}}}, "HfO₂": {"is": "amorphous HfO₂ with 6.7 OH per nm²", "note": "This is one patch of 1.2 nm² of one glass, whose sites differ from each other and from other patches'.", "slab's_band_edges_from_the_vacuum_eV": {"r²SCAN+rVV10": {"highest_filled": -5.69, "lowest_empty": -1.4}, "HSE06-D3(BJ)": {"highest_filled": -6.39, "lowest_empty": -1.07}}}}, "precursor_on_the_clean_surfaces": {"oxidised Mo": {"cell": "1.46 nm², 105 atoms before the gas, 1×1 k-points and 540 eV", "doubts": ["Some of these results are doubtful; see the notes after them."], "whole_molecule": {"held_by": "1 bond between its Hf and the face's O", "shortest_distances_Å": {"its Hf to the face's O": 2.19}, "its_most_stretched_bond": "Hf–N, by 6%", "bader_charge_of_the_bound_molecule_e": 0.98, "binding_energy_eV": {"r²SCAN+rVV10": -2.2, "rev-vdW-DF2": -1.82, "optB88-vdW": -2.25, "HSE06-D3(BJ)": -2.16, "spread": "0.43 eV (20%)"}, "vibrations": "calculated", "desorption": {"log10_rate_constant_per_second": {"r²SCAN+rVV10": [-4.3, 0.5, 3.7], "rev-vdW-DF2": [0.3, 4.1, 6.7], "optB88-vdW": [-4.8, 0.0, 3.3], "HSE06-D3(BJ)": [-3.8, 0.8, 4.0], "spread": [5.1, 4.1, 3.4]}}}, "fastest_reaction_by_r²SCAN+rVV10_at_250_C": {"equation": "O–H* + Hf(NMe₂)₄ → O–Hf(NMe₂)₃* + HNMe₂", "doubts": ["Some of these results are doubtful; see the notes after them."], "sort": "exchange of its NMe₂ with the face's O–H", "the_same_with_the_product_settled_to_a_lower_form_which_the_rates_do_not_use_eV": {"r²SCAN+rVV10": -2.25, "rev-vdW-DF2": -1.8, "optB88-vdW": -2.04, "HSE06-D3(BJ)": -2.1, "spread": "0.45 eV (20%)"}, "desorption_barrier_of_the_by_product_eV": {"r²SCAN+rVV10": 1.45, "rev-vdW-DF2": 1.23, "optB88-vdW": 1.42, "HSE06-D3(BJ)": 1.31, "spread": "0.22 eV (15%)"}, "vibrations": "calculated", "notes_on_the_results": {"doubts": ["No barrier was found on the path to its product, so its rate is an upper limit."]}}, "log10_rate_of_the_fastest_reaction_per_site_per_second": {"r²SCAN+rVV10": [4.1, 4.1, 4.0], "rev-vdW-DF2": [4.1, 4.1, 4.0], "optB88-vdW": [4.1, 4.1, 4.0], "HSE06-D3(BJ)": [4.1, 4.1, 4.0], "spread": [0.0, 0.0, 0.0]}, "other_reactions": [{"equation": "Hf(NMe₂)₄ → Hf(NMe₂)₃* + NMe₂*", "doubts": ["Some of these results are doubtful; see the notes after them."], "r²SCAN+rVV10": {"reaction_energy_eV": -3.2}, "notes_on_the_results": {"doubts": ["Its top is a constrained structure, and no saddle.", "On its path the molecule comes near its periodic image, so the values include that contact."]}}], "notes_on_the_results": {"doubts": ["In r²SCAN+rVV10 both the bound molecule and the face have gained spin, so an electron has probably moved between them, and the binding includes that.", "D3's coefficients for Mo switch near these structures, by a step of about 0.17 eV for each such atom, so HSE06-D3(BJ)'s values are less sure."]}}, "HfO₂": {"cell": "1.19 nm², 105 atoms before the gas, 1×1 k-points and 540 eV", "doubts": ["Some of these results are doubtful; see the notes after them."], "whole_molecule": {"held_by": "1 bond between its Hf and the face's O, 1 bond between its N and the face's Hf and 1 hydrogen bond between its N and the face's H", "shortest_distances_Å": {"its Hf to the face's O": 2.13, "its N to the face's Hf": 2.33, "its N to the face's H": 1.88}, "its_most_stretched_bond": "Hf–N, by 11%", "bader_charge_of_the_bound_molecule_e": 0.07, "binding_energy_eV": {"r²SCAN+rVV10": -2.19, "rev-vdW-DF2": -1.83, "optB88-vdW": -2.14, "HSE06-D3(BJ)": -2.18, "ωB97M-V": -2.24, "spread": "0.41 eV (19%)"}, "vibrations": "calculated", "desorption": {"log10_rate_constant_per_second": {"r²SCAN+rVV10": [-2.5, 2.2, 5.5], "rev-vdW-DF2": [1.7, 5.7, 8.3], "optB88-vdW": [-1.9, 2.7, 5.9], "HSE06-D3(BJ)": [-2.4, 2.3, 5.5], "ωB97M-V": [-3.2, 1.7, 5.0], "spread": [4.9, 4.0, 3.3]}}}, "fastest_reaction_by_r²SCAN+rVV10_at_250_C": {"equation": "O–H* + Hf(NMe₂)₄ → O–Hf(NMe₂)₃* + HNMe₂", "doubts": ["Some of these results are doubtful; see the notes after them."], "sort": "exchange of its NMe₂ with the face's O–H", "lengths_at_its_top_Å": {"O–H, parting": 1.1, "H–N, forming": 1.5, "Hf–O, forming": 2.56}, "barrier_eV": {"r²SCAN+rVV10": 0.13, "rev-vdW-DF2": 0.16, "optB88-vdW": 0.12, "HSE06-D3(BJ)": 0.13, "ωB97M-V": 0.11, "spread": "0.05 eV (38%)"}, "desorption_barrier_of_the_by_product_eV": {"r²SCAN+rVV10": 1.08, "rev-vdW-DF2": 0.94, "optB88-vdW": 1.08, "HSE06-D3(BJ)": 0.92, "ωB97M-V": 1.17, "spread": "0.25 eV (23%)"}, "vibrations": "calculated and estimated", "notes_on_the_results": {"doubts": ["Another proposed path, which might be lower, came to nothing in DFT."]}}, "log10_rate_of_the_fastest_reaction_per_site_per_second": {"r²SCAN+rVV10": [4.1, 4.1, 4.0], "rev-vdW-DF2": [4.1, 4.1, 3.9], "optB88-vdW": [4.1, 4.1, 4.0], "HSE06-D3(BJ)": [4.1, 4.1, 4.0], "ωB97M-V": [4.1, 4.1, 4.0], "spread": [0.0, 0.0, 0.1]}, "other_reactions": [{"equation": "Hf(NMe₂)₄ → HfC₈H₂₄N₄(H)*, with what it took from the face in brackets", "no_result": "DFT followed it, but its top, its product or its rate was unsound, so its values are left out. As calculated it wasn't clearly faster than those that are given, though it might be."}, {"equation": "Hf(NMe₂)₄ → Hf(NMe₂)₃* + NMe₂*", "no_result": "DFT followed it, but its top, its product or its rate was unsound, so its values are left out. As calculated it wasn't clearly faster than those that are given, though it might be."}], "notes_on_the_results": {"doubts": ["The face has rearranged under the bound molecule, in that 1 of its Hf–O bonds parted. The binding includes that, and no barrier to it was searched for."]}}}, "comparison": {"about": "These are calculated steps on ideal slabs, and no forecast of whether or where a film grows, even where the methods agree. A rule that we built on such steps called 22 of 50 published cases of selective deposition rightly (44%), where always saying “no selectivity” gets 25. What follows comes from the same states as the rates above. The precursor's uptake is how often an empty site gains it for at least a second. Where the bound molecule stays that long, every collision is assumed to count, less any that a calculated saddle before that state turns back. Otherwise it's the collisions times the chance of its likeliest reaction that leaves its central atom there. It has a range where a product can fall back or carry that atom off, or where the whole molecule, if it ignored its neighbours, would fill most sites but leaves within a second, as the further step that uses that state up takes a second or no time. Where r²SCAN+rVV10 has a by-product leave within that second, its calculated exit is the further step, and gives no range.", "log10_of_the_precursor's_uptake_on_oxidised Mo_over_that_on_HfO₂": {"r²SCAN+rVV10": [0.0, 0.0, 0.0], "rev-vdW-DF2": [0.0, 0.0, 0.2], "optB88-vdW": [0.0, 0.0, 0.0], "HSE06-D3(BJ)": [0.0, 0.0, 0.0], "spread": [0.0, 0.0, 0.2]}, "at_250_C": "By r²SCAN+rVV10, on oxidised Mo the precursor is taken up by reacting (O–H* + Hf(NMe₂)₄ → O–Hf(NMe₂)₃* + HNMe₂), at about 10^4 s⁻¹. On oxidised Mo DFT didn't search for a barrier on the way to that path's start, so the rate may be too high. On HfO₂ the precursor is taken up by reacting (O–H* + Hf(NMe₂)₄ → O–Hf(NMe₂)₃* + HNMe₂), at about 10^4 s⁻¹. Its calculated uptake is within tenfold on the two by all 4 methods. It's over 1 s⁻¹ on both by all 4 methods."}, "run_times": {"about": "Measured hours of all the calculations that this pair draws on, most of which other records share. A card is a GPU.", "programs": ["dft", "dft", "PET-MAD-S 1.6.0", "simple-dftd3 1.7"], "r²SCAN+rVV10": {"core_hours": 647.11}, "rev-vdW-DF2": {"core_hours": 12.46}, "optB88-vdW": {"core_hours": 12.41}, "HSE06-D3(BJ)": {"core_hours": 3.11, "card_hours": 0.12}, "ωB97M-V": {"core_hours": 8.68, "card_hours": 0.14}, "searches, and other runs": {"core_hours": 148.35, "card_hours": 0.18}}}